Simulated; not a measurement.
{"material": "amorphous Ga₆₁Sn₂₉Hf₁₀ oxide", "nominal_atomic_percent": {"Ga": 22.63, "Hf": 3.71, "O": 62.89, "Sn": 10.76}, "how_its_cells_were_made": "The learned potential PET-MAD-S 1.6 cooled 6 melts of about 99 atoms (starting temperature 3400 to 3800 K) at 75 to 83 K/ps, with its pressure corrected to DFT's, to 45% of their starting temperature, and then to 300 K in a few ps. VASP, in r²SCAN+rVV10 without spin, then relaxed each glass's atoms and volume at 0 K. Springs kept the hot anions from pairing. So fast a quench leaves more disorder than a real glass has, and the composition may really crystallise or unmix.", "cell": "Number 5 of 6. One cell's values scatter about the glass's.", "atoms_in_the_cell": {"Ga": 22, "Hf": 4, "O": 61, "Sn": 10}, "structure": {"method": "A learned potential's quench, last relaxed in r²SCAN+rVV10 by our DFT code.", "cubic_cell_side_angstrom": 10.601, "positions_angstrom": {"Ga": [[0.43, 6.48, 8.62], [1.24, 0.97, 7.71], [3.49, 8.23, 6.14], [4.99, 4.08, 6.09], [5.8, 7.31, 1.2], [6.63, 9.2, 6.28], [5.17, 1.9, 9.91], [9.22, 5.27, 5.44], [0.83, 4.98, 3.46], [3.48, 6.4, 9.05], [4.79, 4.42, 0.79], [2.02, 0.19, 4.58], [4.0, 1.51, 2.38], [5.11, 9.48, 3.87], [2.32, 3.1, 4.93], [7.55, 2.9, 0.63], [9.53, 10.54, 5.5], [8.85, 0.23, 8.33], [7.04, 0.54, 2.01], [1.39, 1.25, 0.5], [0.24, 3.73, 0.49], [7.64, 2.12, 6.4]], "Hf": [[2.33, 3.79, 8.55], [5.47, 8.89, 9.16], [9.75, 2.24, 3.46], [1.96, 9.12, 9.28]], "O": [[9.17, 3.21, 10.42], [2.93, 0.53, 1.2], [8.36, 5.4, 8.86], [3.88, 2.34, 8.6], [8.51, 3.89, 6.52], [3.22, 3.73, 6.39], [2.38, 1.34, 6.1], [9.62, 8.72, 5.1], [6.19, 3.61, 9.82], [5.47, 0.27, 8.69], [5.31, 4.81, 4.4], [10.32, 0.13, 7.16], [1.98, 7.05, 10.05], [2.5, 6.71, 5.46], [0.32, 4.75, 9.35], [6.54, 8.11, 7.7], [2.63, 4.61, 3.6], [1.72, 2.91, 10.35], [1.24, 9.12, 0.77], [5.34, 6.66, 9.89], [8.08, 9.65, 2.17], [4.4, 2.64, 0.99], [3.63, 4.75, 9.94], [0.51, 3.45, 4.52], [4.65, 5.94, 1.91], [3.78, 8.99, 10.36], [2.18, 5.67, 7.93], [8.88, 10.27, 9.98], [7.23, 6.85, 2.31], [6.92, 9.16, 4.48], [2.86, 1.85, 3.73], [5.51, 0.62, 3.04], [1.89, 9.2, 5.65], [4.84, 9.96, 5.98], [0.45, 5.17, 1.65], [5.76, 2.35, 6.33], [0.66, 2.77, 7.77], [0.94, 0.34, 9.56], [3.77, 8.02, 8.02], [3.25, 9.88, 3.54], [10.19, 6.13, 6.86], [4.99, 8.68, 2.12], [4.68, 7.75, 4.7], [6.61, 1.27, 0.34], [0.22, 0.56, 4.2], [5.23, 5.36, 7.35], [2.79, 10.45, 8.01], [9.99, 7.33, 10.17], [0.32, 2.18, 1.76], [8.55, 1.45, 4.94], [0.84, 8.16, 7.86], [10.53, 6.29, 4.32], [8.29, 2.0, 8.17], [8.17, 1.98, 2.23], [9.76, 7.83, 2.11], [6.61, 4.23, 1.61], [7.84, 6.4, 4.78], [2.32, 7.33, 2.47], [8.77, 4.14, 3.78], [6.83, 8.46, 0.03], [7.82, 10.49, 6.78]], "Sn": [[3.06, 9.14, 1.68], [8.78, 8.69, 0.47], [6.47, 5.36, 8.8], [4.25, 0.97, 7.13], [3.67, 6.29, 3.75], [9.41, 3.7, 8.4], [8.38, 8.04, 3.6], [0.77, 7.11, 1.1], [7.04, 5.1, 3.35], [0.65, 7.57, 5.82]]}}, "density": {"method": "The volume that VASP's r²SCAN+rVV10 gave after the learned potential's quench.", "known_error": "It was 4% from the measured density (root mean square) in 45 oxide glasses and dense films.", "g_per_cm3": 6.15}, "thermal_conductivity": {"method": "Calculated by the harmonic theory of Allen and Feldman, in r²SCAN+rVV10 without spin, by our plane-wave PAW DFT code. That relaxed the cell's atoms again at its volume, to 0.003 eV/Å, and found its force constants by perturbation theory, at 500 eV and Γ. They were interpolated to 4×4×4 wavevectors, with the long-ranged forces of the Born charges. A mode's diffusivity sums its couplings to the others by the heat flux, and we gave that sum's delta function a Gaussian's standard deviation of 1.1 meV, which is four spacings of the lower half of the modes. The modes have Bose–Einstein statistics, and the structure is frozen at every temperature. Anharmonicity, the long free paths of sound waves, any electrons' heat and a film's interfaces are left out.", "known_error": "It usually reads low, and it failed its check on films. For about 55 bulk oxide glasses at room temperature, it gave a median 0.8 of the measured value, and 0.65 to 1.1 for eight in ten. About a quarter of those were measured as diffusivities, which we multiplied by our own heat capacities. For 19 oxide and nitride films the median was 0.8 too, but that range was 0.5 to 1.6, and it predicted the changes between one laboratory's films no better than assuming none. In–Zn and In–Ga–Zn oxides read 0.45 to 0.75, and no oxide of Hf or Zr could be checked. Other temperatures are nearly unchecked, and the cold values can be much lower still, as Si₃N₄'s was at 100 K.", "at_300_k_w_per_m_k": 0.817, "along_x_y_and_z_at_300_k_w_per_m_k": [0.808, 0.812, 0.831], "by_temperature_w_per_m_k": {"100 K": 0.43, "150 K": 0.582, "200 K": 0.689, "250 K": 0.764, "300 K": 0.817, "400 K": 0.883, "500 K": 0.92, "600 K": 0.942}}, "dielectric_response": {"method": "Perturbation theory in r²SCAN+rVV10 by our DFT code, on a shifted 2×2×2 mesh, with the ions' part from the harmonic modes at Γ. One soft mode can dominate that part in a cell.", "known_error": "These weren't themselves checked against measurements. In 356 oxide cells both constants were a median 2% above those of a method in VASP, whose static constant erred by about 25% against measured oxides. That one was 1.6 to 1.8 times too high for five of nine films with much La or Zr, and only 0.4 to 0.6 of the four highest measured constants, those of Nb₂O₅, SrTa₂O₆, LaLuO₃ and a bismuth borate.", "electronic_dielectric_constant": 3.86, "static_dielectric_constant": 12.3, "mean_born_charges_e": {"Ga": 3.05, "Hf": 4.77, "O": -2.07, "Sn": 4.04}}, "run_times": ["r²SCAN+rVV10 relaxation, perturbation theory with a field and Allen–Feldman sums in our DFT code (97 atoms): 580 s on 16 vCPUs (AMD EPYC)."]}